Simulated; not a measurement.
{"material": "amorphous Ge₁₄Te₃₄Se₃₀S₂₂", "family": "infrared chalcogenide glasses", "design": {"base": "Te", "second": "Se", "second_percent": 30, "third": "Ge", "third_percent": 14, "fourth": "S", "fourth_percent": 22}, "nominal_atomic_percent": {"Ge": 14.0, "S": 22.0, "Se": 30.0, "Te": 34.0}, "method": "One cell of this glass, which learned potentials quenched from the melt and DFT then relaxed. One cell's values scatter about the glass's. The melts were cooled under a load, which was chosen to bring six trial glasses near their measured densities. So fast a quench leaves more disorder than a real glass has, and the composition may really crystallise or unmix. VASP then calculated the cells in r²SCAN+rVV10 at one k-point, without spin. A cell counts as relaxed if no force is over 0.15 eV/Å. A learned potential proposes how the ions follow a strain or a field, and directions in which it slides are pinned. That can leave one cell's modulus a fifth too high. The moduli are Voigt's averages, an upper bound. Neighbours are counted within 0.4 Å of the sum of their covalent radii but not across four-membered rings, and their means are over the atoms. The mean bond length averages each kind of bond's median. The formation energy is from the elements' crystals and molecules, whose runs had their own cutoff and k-meshes, with no correction. The electrons' responses are plain r²SCAN's. The spectrum is of independent electrons on a finer mesh, with the empty bands raised by HSE06's shift. Tauc's line is fitted where α is 100,000 to 400,000 per cm. The index is at 1550 nm, from that spectrum alone. The index leaves out the defects' absorption, below the Tauc gap or under 0.25 eV in r²SCAN. A nearly gapless cell's index can be a fifth from the others'.", "check_against_measurements": {"summary": "Against measurements on chalcogenide films and glasses, this method's mean error, and its root-mean-square error in a change, were: density 3% low and 4% (32 cases, and 1 with no value); Young's modulus 14% low and 20% (32 cases); index 7% high and 11% (18 cases); dielectric constant κ 4% high and 24% (8 cases, and 2 with no value); Tauc gap 22% low and 29% (27 cases). Over amorphous materials of all sorts, they were 1% high and 2% for 50 bond lengths, and 1% high and 13% for 53 coordination numbers. Between like materials the Tauc gap did no better than predicting no change. There were too few cases to judge dielectric constant κ. No formation energy or thermal conductivity was compared.", "properties": {"density": {"bar": "met", "least_change_taken_as_resolved": "10%"}, "Young's modulus": {"bar": "missed, with an error in a change of 20%, against a bar of 13% and 44% for predicting no change", "least_change_taken_as_resolved": "22%"}, "refractive index": {"bar": "missed, with an error in a change of 11%, against a bar of 3.5% and 22% for predicting no change", "least_change_taken_as_resolved": "13%"}, "mean bond length": {"bar": "missed, with an error in a change of 2.7% among films, against a bar of 2% and 22% for predicting no change", "least_change_taken_as_resolved": "4%"}, "mean coordination number": {"bar": "missed, with an error in a change of 13% (15% among films), against a bar of 10% and 69% for predicting no change", "least_change_taken_as_resolved": "17%"}}, "failed": {"Tauc gap, between like materials": "an error in a change of 29%, against a bar of 9% and 24% for predicting no change"}}, "atoms_in_the_cell": {"Ge": 14, "S": 22, "Se": 30, "Te": 34}, "density_g_per_cm3": 4.414, "youngs_modulus_gpa": 15.863, "mean_coordination": 2.3, "mean_bond_length_angstrom": 2.456, "formation_energy_ev_per_atom": -0.042, "refractive_index": 3.057, "tauc_gap_ev": 1.09, "bulk_modulus_gpa": 14.026, "shear_modulus_gpa": 6.048, "hse06_gap_between_levels_at_gamma_ev": 0.383, "failures": ["It gave no response to a field. Its gap in r²SCAN is under 0.25 eV, which is too narrow for a finite field."], "structure_from_the_learned_potential": {"cubic_cell_side_angstrom": 14.742, "positions_angstrom": {"Ge": [[10.322, 0.906, 8.6], [4.131, 14.632, 10.518], [1.786, 4.93, 13.997], [5.861, 6.249, 5.868], [13.819, 6.342, 13.545], [6.986, 4.085, 13.814], [9.51, 3.252, 1.079], [3.149, 1.193, 3.251], [6.173, 13.228, 3.91], [3.807, 3.015, 0.055], [13.436, 4.89, 10.272], [11.262, 1.852, 3.608], [7.319, 0.849, 10.091], [11.543, 5.331, 2.901]], "S": [[11.312, 0.227, 5.176], [7.13, 7.288, 4.36], [10.605, 13.839, 9.877], [7.86, 14.584, 12.029], [5.862, 2.29, 14.601], [2.705, 3.218, 12.852], [11.394, 4.425, 0.884], [9.839, 1.25, 1.988], [2.552, 1.533, 1.118], [7.928, 4.247, 2.277], [1.928, 0.162, 10.206], [7.209, 14.3, 8.318], [3.425, 5.107, 0.8], [5.752, 0.422, 5.05], [2.608, 14.079, 6.721], [6.897, 4.63, 7.013], [5.456, 11.412, 4.999], [12.294, 5.888, 11.942], [5.315, 1.725, 3.547], [8.918, 2.339, 9.633], [8.977, 3.06, 13.666], [14.422, 3.141, 11.227]], "Se": [[12.48, 1.825, 8.317], [2.873, 13.557, 3.342], [5.244, 1.973, 10.284], [9.454, 0.418, 6.368], [0.193, 6.5, 9.32], [1.267, 6.771, 12.67], [4.754, 13.199, 1.986], [10.67, 3.912, 4.63], [5.645, 8.865, 11.758], [6.281, 5.004, 11.817], [3.249, 8.688, 0.297], [8.059, 8.702, 12.506], [8.529, 5.919, 7.824], [14.085, 8.64, 6.482], [4.165, 5.328, 4.474], [7.179, 10.855, 6.241], [13.474, 1.73, 2.81], [2.956, 7.327, 4.018], [5.045, 7.982, 7.289], [3.285, 4.474, 8.515], [3.209, 10.758, 8.917], [4.153, 14.102, 12.85], [7.166, 5.722, 0.805], [8.496, 13.111, 3.54], [11.848, 9.535, 12.972], [4.458, 11.825, 12.617], [14.423, 4.478, 0.194], [10.319, 7.374, 2.816], [1.92, 2.627, 4.754], [12.914, 14.648, 12.182]], "Te": [[8.948, 10.647, 4.232], [11.648, 4.239, 8.494], [13.422, 10.278, 4.577], [14.02, 5.927, 3.351], [13.448, 9.462, 10.997], [7.876, 9.625, 0.176], [0.007, 11.87, 11.092], [12.715, 12.802, 2.5], [8.901, 12.114, 14.403], [1.881, 1.183, 8.0], [2.903, 8.986, 10.654], [12.363, 2.351, 12.3], [1.26, 10.006, 3.377], [2.189, 10.415, 6.044], [4.768, 7.141, 13.465], [10.898, 10.89, 1.694], [14.423, 1.507, 5.216], [4.381, 8.919, 2.543], [1.908, 10.765, 12.857], [4.526, 6.559, 9.324], [7.423, 12.203, 11.878], [14.638, 12.377, 0.541], [10.977, 11.486, 6.902], [0.614, 12.656, 6.25], [1.114, 5.26, 7.324], [12.939, 6.45, 5.9], [12.921, 8.317, 0.243], [10.745, 7.821, 9.177], [0.026, 0.011, 14.001], [5.372, 12.752, 9.014], [9.456, 10.265, 8.772], [8.56, 6.532, 10.513], [12.595, 13.078, 8.676], [9.444, 7.333, 5.215]]}}, "structure_relaxed_by_dft": {"cubic_cell_side_angstrom": 14.692, "positions_angstrom": {"Ge": [[10.291, 0.91, 8.62], [4.057, 14.51, 10.51], [1.844, 4.866, 13.874], [5.809, 6.125, 5.81], [13.803, 6.294, 13.508], [6.984, 4.016, 13.696], [9.496, 3.209, 1.029], [3.175, 1.216, 3.277], [6.123, 13.226, 4.007], [3.853, 2.964, 0.012], [13.413, 4.928, 10.244], [11.225, 1.875, 3.62], [7.271, 0.736, 10.026], [11.479, 5.314, 2.871]], "S": [[11.258, 0.271, 5.203], [7.064, 7.178, 4.289], [10.593, 13.767, 9.874], [7.691, 14.553, 12.114], [5.898, 2.216, 14.553], [2.683, 3.085, 12.795], [11.421, 4.337, 0.874], [9.841, 1.214, 1.982], [2.502, 1.619, 1.174], [7.921, 4.226, 2.219], [1.863, 0.148, 10.189], [7.274, 13.925, 8.45], [3.549, 5.109, 0.648], [5.726, 0.48, 5.161], [2.588, 13.905, 6.731], [6.839, 4.453, 6.862], [5.367, 11.438, 5.145], [12.238, 5.858, 11.945], [5.334, 1.782, 3.638], [8.856, 2.291, 9.686], [8.988, 2.976, 13.569], [14.412, 3.16, 11.15]], "Se": [[12.477, 1.795, 8.36], [2.87, 13.54, 3.343], [5.199, 1.87, 10.159], [9.396, 0.418, 6.416], [0.186, 6.559, 9.275], [1.278, 6.716, 12.557], [4.793, 13.22, 2.021], [10.571, 3.929, 4.619], [5.995, 8.915, 11.73], [6.278, 4.891, 11.673], [3.375, 8.66, 0.188], [8.322, 8.582, 12.404], [8.496, 5.732, 7.641], [14.029, 8.73, 6.39], [4.148, 5.268, 4.327], [7.144, 10.779, 6.314], [13.452, 1.697, 2.805], [2.983, 7.293, 3.929], [5.029, 7.848, 7.262], [3.218, 4.391, 8.314], [2.688, 11.198, 9.013], [4.148, 14.084, 12.88], [7.161, 5.676, 0.726], [8.436, 13.073, 3.6], [11.637, 9.38, 12.993], [4.846, 11.896, 12.867], [14.453, 4.469, 0.243], [10.237, 7.341, 2.73], [1.912, 2.59, 4.808], [12.748, 0.026, 12.258]], "Te": [[8.867, 10.612, 4.321], [11.67, 4.214, 8.452], [13.37, 10.338, 4.416], [13.952, 5.913, 3.366], [13.092, 9.508, 10.938], [8.134, 9.522, 0.132], [14.514, 11.829, 11.239], [12.543, 12.928, 2.56], [9.182, 12.008, 14.353], [1.93, 1.122, 7.97], [2.903, 9.329, 10.697], [12.312, 2.496, 12.271], [1.303, 10.02, 3.25], [2.129, 10.392, 5.92], [4.912, 7.167, 13.285], [10.932, 10.84, 1.796], [14.339, 1.508, 5.239], [4.364, 8.958, 2.508], [1.724, 10.694, 12.898], [4.37, 6.415, 9.267], [7.366, 12.213, 11.956], [14.513, 12.532, 0.597], [10.94, 11.516, 6.798], [0.528, 12.666, 6.119], [1.009, 5.3, 7.25], [12.829, 6.552, 5.87], [12.94, 8.275, 0.241], [10.717, 7.685, 8.981], [0.001, 0.179, 13.977], [5.103, 12.524, 9.056], [9.429, 10.155, 8.596], [8.599, 6.381, 10.276], [12.551, 13.009, 8.649], [9.36, 7.335, 5.134]]}}, "run_times": ["melt and quench on a learned NEP in LAMMPS, and an anneal on PET-MAD-S 1.6, 6 runs (100 atoms): 1,081 to 1,139 s each on 4 vCPUs (AMD EPYC).", "r²SCAN+rVV10 relaxation in VASP, 6 runs (100 atoms): 691 to 2,208 s each on 16 vCPUs (AMD EPYC).", "r²SCAN response to a field in VASP, with no result, 3 runs: 134 to 153 s each on 16 vCPUs (AMD EPYC, Intel Xeon).", "r²SCAN+rVV10 elastic constants in VASP, with no result: 1,161 s on 16 vCPUs (AMD EPYC).", "HSE06 levels in VASP, 4 runs (100 atoms): 180 to 273 s each on 16 vCPUs (AMD EPYC, Intel Xeon).", "r²SCAN optical spectrum in VASP, 4 runs (100 atoms): 850 to 943 s each on 16 vCPUs (AMD EPYC).", "r²SCAN+rVV10 elastic constants in VASP, 5 runs (100 atoms): 1,274 to 2,850 s each on 16 vCPUs (AMD EPYC, Intel Xeon).", "r²SCAN response to a field in VASP (100 atoms): 7,356 s on 16 vCPUs (AMD EPYC).", "r²SCAN+rVV10 force constants in VASP (100 atoms): 800 s on 16 vCPUs (AMD EPYC)."]}